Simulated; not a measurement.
{"material": "amorphous SiO₂/largely crystalline HfO₂ with an oxide layer of 50% Be and 50% Mg, at 10.9×10¹⁴ cations/cm²", "family": "thinner and thicker dipole layers between amorphous silica and largely crystalline hafnia", "design": {"dopant": "Be", "codopant": "Mg", "share": 50, "cations": 12}, "added_cations_1e14_per_cm2": {"Be": 5.44, "Mg": 5.44}, "method": "Learned potentials made this structure. NEP89 quenched the two films, and PET-MAD relaxed them, and then, with every mass set to 25 u, melted the middle of the stack at 5000 K, held it at 3200 K for 4.5 ps, cooled it to 1400 K in 9 ps and then to 100 K, and relaxed it. r²SCAN at 500 eV (PAW, Γ point, dipole correction) then relaxed it for up to 12 steps, towards 0.12 eV/Å. Atoms tagged 0 stayed where the potentials put them, and those tagged 2 moved as one body. The undoped stacks' and crystalline oxides' values were calculated beforehand in the DFT code, with the same PAW files. A threshold shift is the vacuum step of a blank, which is the same stack with a layer of HfO₂, less this stack's. The blank's layer has as many cations as this one. What HSE06 adds to the blank is taken from a blank with eight. No cell was tested for whether bonds still join the silica to the hafnia.", "check_against_measurements": "At this dose the method failed its check. With La, Al and Y, mean shifts from the blank were 0.37 V off, where predicting no shift gives 0.29, though the three came out in the measured order. From the stack with no layer, which wasn't the check's zero, they were 0.20 V off. The measured values were interpolated or scaled from other doses, and the other elements and quantities are unchecked at this one. No measured shift was compared for Be. Measured with Mg alone, in other stacks: −0.2 V (Ritzenthaler et al., ICICDT 2015) and −0.5 V (Sato et al., VLSI Symposium 2008), both at unknown doses.", "limits": "There is no silicon channel, gate metal or fixed charge, and the layer was put at the interface by hand. The potentials have no explicit long-range electrostatics. PET-MAD's energies favour large dipoles more than r²SCAN's do, so it probably exaggerates differences between layers. The slab's free faces can set its gap. The melt's height is fixed by an assumed volume for each oxide, which the added thickness mostly repeats.", "note": "This is one small glass. Its step scatters from glass to glass by 0.6 to 1.2 V, depending on the layer, so only the mean of many is a prediction. A state's shares are as the DFT code divides it among the atoms, and another division would give other shares.", "zero_of_the_shifts": "The blank only adds HfO₂ to HfO₂, which should shift nothing, yet its vacuum step lies 0.41 ± 0.05 V from that of the stack with no layer, for an unknown cause. So the zero of these shifts is unsure by about that much, and those from the blank were mostly more negative than the measured ones. This layer's mean shift is negative from the blank and positive from the stack with no layer, so the calculation doesn't show which way it moves a threshold.", "threshold_shift_of_all_cells_V": {"mean": -0.399, "standard_error": 0.084, "cells": 128, "mean_from_the_stack_with_no_layer": 0.011}, "r2SCAN": {"vacuum_step_hafnia_less_silica_eV": -1.347, "slab_gap_eV": 3.523, "highest_filled_state_shares": {"O": 0.94, "Si": 0.03, "Hf": 0.01, "Be": 0.03, "Mg": 0.0}, "lowest_empty_state_shares": {"O": 0.39, "Si": 0.0, "Hf": 0.61, "Be": 0.0, "Mg": 0.0}, "threshold_shift_V": -1.2, "largest_force_left_eV_per_angstrom": 0.102, "dopants": {"Be": {"effective_coordination_number": 3.35, "oxygen_bond_angstrom": 1.594, "share_of_its_oxygens_on_Si": 0.48, "share_of_its_oxygens_on_Hf": 0.57}, "Mg": {"effective_coordination_number": 4.08, "oxygen_bond_angstrom": 2.018, "share_of_its_oxygens_on_Si": 0.67, "share_of_its_oxygens_on_Hf": 0.38}}, "Si_O_Si_bridges": 39, "oxygens_on_one_Si": 18, "O_O_bonds": 0}, "structure_from_the_learned_potentials": {"cell_angstrom": [10.5, 10.5, 29.0], "elements": "O O Si O O O O Si Si O O Si O O O Si O O Si Si Si O O Si O O O Si O O Si Si O O O O O Si Si O O O Si Si O O Si O O Si O O O O O O O O O Si O Si Si O O O O Si Si O O Si Hf O O O Hf Hf O O O Hf O Hf O Hf Hf O O Hf Hf O O O O Hf O O O O Hf Hf O Hf Hf O O O O O O O O O Hf Hf Hf Hf O O O O O Hf O O Hf O O O O Hf O O O Hf Hf O O O Hf O O O Be O Mg Be Mg O Mg O O Be O O O O O O Be Mg Mg Be O O Mg Be", "tags": "100010111010110001101101111100110011101101010001000101011110010100001000112212121111212222222122211212122112112211121222122111111112122211221221111111111111111111111111", "positions_angstrom": [[9.863, 9.832, 11.015], [0.514, 7.755, 8.275], [7.578, 5.099, 6.313], [5.448, 2.96, 7.668], [0.627, 1.693, 10.83], [6.96, 9.418, 6.096], [9.089, 7.525, 12.173], [7.175, 0.88, 11.819], [3.146, 9.489, 10.208], [1.35, 4.02, 5.729], [3.229, 2.584, 15.064], [0.034, 3.964, 6.713], [2.882, 0.228, 11.174], [6.276, 2.406, 15.738], [3.249, 5.728, 5.959], [6.077, 6.374, 8.567], [7.47, 6.648, 5.74], [9.915, 6.201, 10.067], [9.829, 0.878, 10.475], [3.808, 7.034, 6.723], [5.034, 5.066, 11.063], [4.441, 9.894, 13.203], [5.039, 7.69, 5.895], [8.625, 5.529, 15.576], [2.137, 0.304, 14.247], [5.86, 1.036, 10.802], [8.49, 1.545, 11.222], [3.272, 9.636, 14.299], [6.71, 7.757, 8.0], [0.316, 5.029, 7.905], [5.224, 0.533, 9.342], [2.185, 1.982, 13.983], [4.504, 6.445, 8.097], [2.979, 3.756, 7.8], [6.383, 1.559, 13.088], [4.708, 9.56, 9.705], [2.827, 2.233, 12.505], [4.164, 3.02, 8.624], [9.984, 6.186, 11.705], [7.834, 5.57, 16.968], [4.05, 3.232, 5.476], [1.978, 6.047, 9.652], [5.555, 2.891, 6.061], [9.197, 9.132, 12.312], [9.461, 0.794, 8.907], [3.743, 1.508, 9.033], [9.966, 0.881, 7.378], [5.86, 4.816, 12.399], [0.534, 10.145, 7.065], [2.902, 4.169, 6.209], [2.411, 9.718, 8.804], [5.957, 6.091, 10.142], [6.595, 4.036, 5.549], [4.355, 5.412, 15.752], [0.008, 2.388, 7.101], [7.57, 9.805, 12.292], [0.636, 2.286, 13.956], [2.87, 8.132, 10.974], [1.069, 6.638, 12.103], [0.559, 6.25, 8.916], [9.084, 4.483, 6.148], [7.02, 1.414, 14.673], [1.488, 8.949, 7.719], [4.603, 3.81, 10.02], [8.576, 0.774, 6.568], [6.12, 1.372, 5.886], [6.996, 5.216, 7.849], [7.029, 0.372, 6.822], [2.386, 6.603, 11.123], [2.605, 8.134, 6.833], [6.599, 0.377, 8.447], [6.583, 7.89, 6.376], [1.551, 2.054, 17.959], [2.948, 8.937, 19.81], [6.482, 5.485, 23.515], [1.563, 0.237, 21.709], [4.262, 3.523, 19.424], [2.674, 8.984, 21.991], [8.119, 1.993, 19.901], [9.34, 3.735, 21.511], [9.581, 4.183, 15.513], [4.585, 3.565, 16.174], [5.979, 8.386, 16.532], [9.579, 3.784, 19.373], [4.04, 1.987, 23.48], [1.742, 8.862, 17.845], [0.088, 0.233, 23.097], [4.093, 0.237, 21.515], [9.289, 1.986, 23.471], [2.677, 1.986, 22.0], [7.924, 5.484, 21.988], [9.287, 5.489, 23.467], [6.484, 8.98, 23.516], [2.92, 2.021, 19.84], [1.231, 1.985, 23.524], [5.339, 0.231, 23.1], [4.091, 3.734, 21.516], [0.498, 8.988, 16.271], [0.268, 9.205, 19.248], [6.81, 3.732, 21.709], [4.338, 7.332, 19.377], [5.337, 7.232, 23.094], [8.606, 3.044, 17.708], [5.338, 3.733, 23.101], [7.926, 1.984, 21.993], [6.118, 6.775, 18.708], [0.235, 5.459, 19.836], [1.56, 3.735, 21.71], [3.151, 3.43, 17.675], [5.459, 9.091, 19.529], [9.338, 7.233, 21.504], [6.81, 0.233, 21.706], [0.512, 3.88, 17.842], [5.691, 3.709, 17.967], [6.941, 1.953, 18.131], [0.085, 3.734, 23.099], [7.014, 8.855, 18.186], [2.674, 5.486, 21.994], [1.23, 5.487, 23.518], [9.342, 0.238, 21.509], [8.207, 5.475, 19.646], [4.088, 7.232, 21.51], [6.483, 1.981, 23.52], [4.216, 0.208, 19.304], [8.093, 0.17, 17.949], [0.196, 1.841, 19.442], [9.435, 0.228, 19.454], [5.462, 1.848, 19.631], [8.757, 7.863, 17.754], [6.581, 10.4, 15.069], [0.214, 1.682, 16.575], [0.085, 7.234, 23.091], [8.238, 8.948, 19.949], [1.557, 7.235, 21.699], [4.04, 8.982, 23.466], [7.924, 8.983, 21.986], [4.456, 7.377, 15.605], [5.563, 0.317, 17.608], [6.808, 7.234, 21.698], [1.232, 8.981, 23.516], [9.745, 7.218, 19.422], [9.289, 8.985, 23.461], [4.039, 5.487, 23.471], [3.353, 7.525, 17.574], [5.5, 9.986, 16.221], [0.664, 7.045, 17.885], [6.181, 9.042, 13.631], [6.377, 5.782, 13.532], [9.567, 3.437, 13.704], [2.619, 0.259, 17.908], [1.626, 5.411, 18.41], [3.303, 5.455, 19.674], [8.576, 1.656, 14.438], [7.286, 5.799, 18.335], [9.956, 9.494, 13.675], [7.589, 5.411, 14.354], [3.626, 5.718, 11.586], [5.628, 7.213, 13.984], [9.704, 6.823, 15.438], [9.633, 4.838, 12.394], [1.987, 1.458, 11.389], [10.305, 0.634, 14.91], [0.568, 7.994, 14.476], [9.994, 7.698, 16.723], [4.052, 9.6, 15.721], [2.666, 8.106, 14.39], [4.398, 1.1, 12.26], [9.881, 3.182, 16.685]]}, "structure_after_r2SCAN": {"cell_angstrom": [10.5, 10.5, 29.0], "elements": "O O Si O O O O Si Si O O Si O O O Si O O Si Si Si O O Si O O O Si O O Si Si O O O O O Si Si O O O Si Si O O Si O O Si O O O O O O O O O Si O Si Si O O O O Si Si O O Si Hf O O O Hf Hf O O O Hf O Hf O Hf Hf O O Hf Hf O O O O Hf O O O O Hf Hf O Hf Hf O O O O O O O O O Hf Hf Hf Hf O O O O O Hf O O Hf O O O O Hf O O O Hf Hf O O O Hf O O O Be O Mg Be Mg O Mg O O Be O O O O O O Be Mg Mg Be O O Mg Be", "tags": "100010111010110001101101111100110011101101010001000101011110010100001000112212121111212222222122211212122112112211121222122111111112122211221221111111111111111111111111", "positions_angstrom": [[9.861, 9.808, 11.018], [0.514, 7.755, 8.275], [7.578, 5.099, 6.313], [5.448, 2.96, 7.668], [0.62, 1.673, 10.823], [6.96, 9.418, 6.096], [9.068, 7.476, 12.139], [7.159, 0.833, 11.817], [3.146, 9.476, 10.204], [1.35, 4.02, 5.729], [3.181, 2.477, 15.071], [0.034, 3.964, 6.713], [2.886, 0.222, 11.156], [6.215, 2.265, 15.736], [3.249, 5.728, 5.959], [6.077, 6.374, 8.567], [7.47, 6.648, 5.74], [9.908, 6.174, 10.051], [9.819, 0.857, 10.478], [3.808, 7.034, 6.723], [5.031, 5.052, 11.05], [4.416, 9.792, 13.159], [5.039, 7.69, 5.895], [8.593, 5.364, 15.572], [2.125, 0.211, 14.2], [5.853, 1.003, 10.802], [8.478, 1.509, 11.236], [3.244, 9.525, 14.254], [6.71, 7.757, 8.0], [0.316, 5.029, 7.905], [5.218, 0.524, 9.337], [2.147, 1.894, 13.971], [4.504, 6.445, 8.097], [2.979, 3.756, 7.8], [6.337, 1.477, 13.09], [4.704, 9.543, 9.688], [2.809, 2.197, 12.512], [4.164, 3.02, 8.624], [9.973, 6.138, 11.686], [7.791, 5.371, 16.957], [4.05, 3.232, 5.476], [1.981, 6.051, 9.64], [5.555, 2.891, 6.061], [9.176, 9.08, 12.288], [9.461, 0.794, 8.907], [3.743, 1.508, 9.033], [9.966, 0.881, 7.378], [5.849, 4.746, 12.376], [0.534, 10.145, 7.065], [2.902, 4.169, 6.209], [2.411, 9.718, 8.804], [5.954, 6.094, 10.143], [6.595, 4.036, 5.549], [4.338, 5.281, 15.764], [0.008, 2.388, 7.101], [7.559, 9.754, 12.268], [0.596, 2.188, 13.922], [2.84, 8.128, 10.975], [1.054, 6.595, 12.082], [0.559, 6.25, 8.916], [9.084, 4.483, 6.148], [6.973, 1.297, 14.665], [1.488, 8.949, 7.719], [4.597, 3.811, 10.007], [8.576, 0.774, 6.568], [6.12, 1.372, 5.886], [6.996, 5.216, 7.849], [7.029, 0.372, 6.822], [2.38, 6.591, 11.117], [2.605, 8.134, 6.833], [6.599, 0.377, 8.447], [6.583, 7.89, 6.376], [1.494, 1.845, 17.927], [2.887, 8.707, 19.798], [6.422, 5.25, 23.502], [1.503, 0.002, 21.696], [4.196, 3.306, 19.421], [2.614, 8.749, 21.978], [8.059, 1.771, 19.886], [9.279, 3.5, 21.498], [9.552, 4.022, 15.51], [4.539, 3.436, 16.188], [5.934, 8.243, 16.5], [9.504, 3.551, 19.36], [3.979, 1.752, 23.466], [1.69, 8.648, 17.856], [0.027, -0.002, 23.083], [4.033, 0.003, 21.502], [9.228, 1.752, 23.457], [2.616, 1.752, 21.987], [7.864, 5.249, 21.974], [9.226, 5.254, 23.453], [6.423, 8.745, 23.502], [2.853, 1.802, 19.824], [1.17, 1.75, 23.51], [5.278, -0.004, 23.087], [4.03, 3.499, 21.503], [0.461, 8.782, 16.289], [0.206, 8.978, 19.26], [6.749, 3.497, 21.695], [4.28, 7.122, 19.357], [5.277, 6.997, 23.08], [8.546, 2.824, 17.682], [5.277, 3.498, 23.088], [7.865, 1.749, 21.98], [6.06, 6.569, 18.681], [0.148, 5.233, 19.835], [1.5, 3.5, 21.697], [3.1, 3.229, 17.673], [5.395, 8.883, 19.499], [9.277, 6.998, 21.491], [6.75, -0.002, 21.693], [0.448, 3.663, 17.846], [5.645, 3.538, 17.993], [6.868, 1.743, 18.134], [0.025, 3.5, 23.086], [6.962, 8.633, 18.166], [2.614, 5.251, 21.98], [1.169, 5.252, 23.504], [9.281, 0.003, 21.495], [8.113, 5.22, 19.631], [4.028, 6.997, 21.496], [6.422, 1.746, 23.506], [4.156, 0.001, 19.284], [8.025, -0.046, 17.946], [0.133, 1.596, 19.399], [9.372, -0.002, 19.445], [5.396, 1.636, 19.635], [8.72, 7.656, 17.741], [6.549, 10.277, 15.049], [0.169, 1.502, 16.533], [0.025, 6.999, 23.078], [8.173, 8.716, 19.936], [1.496, 7.0, 21.686], [3.98, 8.748, 23.453], [7.864, 8.748, 21.972], [4.406, 7.249, 15.567], [5.486, 0.152, 17.59], [6.748, 6.999, 21.685], [1.171, 8.746, 23.502], [9.682, 7.001, 19.415], [9.229, 8.75, 23.448], [3.978, 5.252, 23.458], [3.328, 7.366, 17.543], [5.47, 9.836, 16.197], [0.622, 6.826, 17.893], [6.158, 8.928, 13.593], [6.361, 5.683, 13.528], [9.536, 3.361, 13.668], [2.548, 0.044, 17.9], [1.552, 5.182, 18.422], [3.229, 5.245, 19.666], [8.522, 1.554, 14.407], [7.206, 5.56, 18.317], [9.924, 9.403, 13.669], [7.571, 5.267, 14.334], [3.629, 5.716, 11.575], [5.611, 7.092, 13.966], [9.667, 6.657, 15.432], [9.632, 4.782, 12.369], [1.982, 1.442, 11.381], [10.233, 0.559, 14.839], [0.516, 7.879, 14.475], [9.969, 7.495, 16.73], [4.029, 9.478, 15.671], [2.623, 7.999, 14.346], [4.382, 1.044, 12.28], [9.828, 2.996, 16.669]]}, "run_times": ["melt and quench of 2 cells with the learned potential PET-MAD, 64 runs (168 atoms): 2,767 to 6,503 s each on 4 vCPUs (AMD EPYC, Intel Xeon).", "r²SCAN relaxation, 128 runs (168 atoms): 121 to 727 s each on 16 vCPUs (AMD EPYC, Intel Xeon).", "HSE06 single point, 4 runs (168 atoms): 395 to 955 s each on 16 vCPUs (AMD EPYC, Intel Xeon)."]}